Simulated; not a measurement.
{"material": "amorphous In₆₅Ge₂₂Zn₁₃ oxide", "nominal_atomic_percent": {"Ge": 8.64, "In": 25.54, "O": 60.71, "Zn": 5.11}, "how_its_cells_were_made": "The learned potential PET-MAD-S 1.6 cooled 6 melts of about 102 atoms (starting temperature 3100 to 4000 K) at 69 to 89 K/ps, with its pressure corrected to DFT's, to 45% of their starting temperature, and then to 300 K in a few ps. VASP, in r²SCAN+rVV10 without spin, then relaxed each glass's atoms and volume at 0 K. Springs kept the hot anions from pairing. So fast a quench leaves more disorder than a real glass has, and the composition may really crystallise or unmix.", "cell": "Number 5 of 6. One cell's values scatter about the glass's.", "atoms_in_the_cell": {"Ge": 9, "In": 26, "O": 62, "Zn": 5}, "structure": {"method": "A learned potential's quench, last relaxed in r²SCAN+rVV10 by our DFT code.", "cubic_cell_side_angstrom": 10.996, "positions_angstrom": {"Ge": [[3.15, 3.69, 0.46], [7.64, 8.9, 2.87], [8.41, 4.23, 10.78], [3.26, 2.43, 4.53], [10.59, 10.79, 10.59], [1.52, 8.21, 3.38], [0.83, 3.44, 7.81], [0.59, 8.49, 0.81], [3.49, 8.3, 5.6]], "In": [[4.61, 3.36, 8.29], [10.26, 3.11, 4.69], [5.28, 5.66, 6.48], [6.05, 0.55, 3.49], [0.21, 5.59, 1.89], [1.48, 0.14, 5.44], [3.88, 5.48, 3.09], [4.25, 8.8, 1.83], [2.45, 1.17, 9.81], [10.71, 8.53, 6.63], [2.01, 9.34, 8.56], [8.13, 8.8, 10.58], [5.52, 0.98, 10.77], [0.96, 2.04, 1.95], [1.26, 5.56, 5.23], [8.16, 3.16, 7.45], [2.64, 6.13, 8.5], [4.81, 0.22, 6.96], [8.68, 1.51, 1.95], [10.59, 6.36, 9.54], [6.66, 3.59, 4.54], [5.05, 9.19, 9.57], [7.3, 6.35, 8.7], [8.85, 6.1, 4.98], [6.93, 8.65, 6.12], [8.63, 0.24, 5.25]], "O": [[3.55, 10.78, 8.78], [10.19, 2.77, 2.67], [3.36, 8.56, 3.86], [4.86, 6.79, 1.66], [10.49, 0.68, 1.14], [7.38, 4.51, 2.78], [3.17, 9.85, 6.34], [5.05, 7.73, 6.03], [10.52, 6.59, 6.05], [7.71, 7.75, 4.21], [8.33, 2.55, 0.1], [2.41, 7.06, 6.19], [4.33, 10.22, 0.33], [3.3, 5.14, 10.39], [8.88, 9.42, 6.24], [2.08, 1.37, 3.69], [10.53, 5.16, 3.84], [6.15, 9.67, 7.82], [6.27, 10.7, 5.39], [0.62, 10.39, 7.26], [6.43, 1.5, 1.61], [10.56, 1.09, 5.23], [5.49, 5.38, 8.67], [4.4, 2.74, 10.33], [3.23, 1.5, 6.04], [10.98, 7.77, 2.45], [6.86, 10.45, 10.33], [4.36, 3.97, 1.73], [9.76, 5.24, 0.29], [0.86, 9.16, 4.72], [0.87, 6.88, 0.15], [7.81, 7.84, 1.5], [7.77, 1.8, 4.0], [5.72, 1.46, 8.49], [3.48, 7.91, 9.06], [9.33, 10.5, 9.36], [0.83, 5.0, 8.61], [7.37, 6.55, 6.61], [8.35, 1.11, 7.19], [6.18, 3.57, 6.67], [8.6, 4.05, 5.56], [8.94, 7.5, 9.16], [10.26, 2.72, 7.93], [2.59, 1.9, 0.72], [1.14, 9.74, 10.52], [0.76, 7.7, 8.32], [0.42, 1.05, 9.63], [3.48, 4.77, 7.14], [8.45, 4.56, 9.01], [6.3, 7.6, 10.14], [4.94, 2.25, 4.01], [5.96, 9.55, 2.78], [9.98, 9.23, 0.52], [8.45, 10.43, 3.12], [1.98, 6.44, 3.35], [5.4, 5.32, 4.46], [2.05, 8.98, 1.83], [0.83, 3.7, 6.05], [1.59, 4.09, 1.38], [2.3, 2.7, 8.42], [6.83, 4.96, 0.22], [2.75, 4.07, 4.27]], "Zn": [[7.46, 0.06, 8.54], [6.86, 6.17, 1.92], [10.27, 0.73, 7.93], [6.22, 3.48, 1.54], [5.05, 6.03, 10.63]]}}, "density": {"method": "The volume that VASP's r²SCAN+rVV10 gave after the learned potential's quench.", "known_error": "It was 4% from the measured density (root mean square) in 45 oxide glasses and dense films.", "g_per_cm3": 6.19}, "thermal_conductivity": {"method": "Calculated by the harmonic theory of Allen and Feldman, in r²SCAN+rVV10 without spin, by our plane-wave PAW DFT code. That relaxed the cell's atoms again at its volume, to 0.003 eV/Å, and found its force constants by perturbation theory, at 500 eV and Γ. They were interpolated to 4×4×4 wavevectors, with the long-ranged forces of the Born charges. A mode's diffusivity sums its couplings to the others by the heat flux, and we gave that sum's delta function a Gaussian's standard deviation of 0.98 meV, which is four spacings of the lower half of the modes. The modes have Bose–Einstein statistics, and the structure is frozen at every temperature. Anharmonicity, the long free paths of sound waves, any electrons' heat and a film's interfaces are left out.", "known_error": "It usually reads low, and it failed its check on films. For about 55 bulk oxide glasses at room temperature, it gave a median 0.8 of the measured value, and 0.65 to 1.1 for eight in ten. About a quarter of those were measured as diffusivities, which we multiplied by our own heat capacities. For 19 oxide and nitride films the median was 0.8 too, but that range was 0.5 to 1.6, and it predicted the changes between one laboratory's films no better than assuming none. In–Zn and In–Ga–Zn oxides read 0.45 to 0.75, and no oxide of Hf or Zr could be checked. Other temperatures are nearly unchecked, and the cold values can be much lower still, as Si₃N₄'s was at 100 K.", "at_300_k_w_per_m_k": 0.741, "along_x_y_and_z_at_300_k_w_per_m_k": [0.711, 0.774, 0.739], "by_temperature_w_per_m_k": {"100 K": 0.442, "150 K": 0.566, "200 K": 0.648, "250 K": 0.703, "300 K": 0.741, "400 K": 0.786, "500 K": 0.811, "600 K": 0.825}}, "dielectric_response": {"method": "Perturbation theory in r²SCAN+rVV10 by our DFT code, on a shifted 2×2×2 mesh, with the ions' part from the harmonic modes at Γ. One soft mode can dominate that part in a cell.", "known_error": "These weren't themselves checked against measurements. In 356 oxide cells both constants were a median 2% above those of a method in VASP, whose static constant erred by about 25% against measured oxides. That one was 1.6 to 1.8 times too high for five of nine films with much La or Zr, and only 0.4 to 0.6 of the four highest measured constants, those of Nb₂O₅, SrTa₂O₆, LaLuO₃ and a bismuth borate.", "electronic_dielectric_constant": 4.14, "static_dielectric_constant": 12.4, "mean_born_charges_e": {"Ge": 3.44, "In": 3.28, "O": -2.05, "Zn": 2.2}}, "run_times": ["r²SCAN+rVV10 relaxation, perturbation theory with a field and Allen–Feldman sums in our DFT code (102 atoms): 896 s on 16 vCPUs (AMD EPYC)."]}